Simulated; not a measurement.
{"formula": "Ni2W(CN)8", "space_group": "I4/mcm", "property": "surface energy and band edges", "of": {"face": "(1 1 2)", "termination": "2 C, with 2 N at 0.35 Å, Ni (out of NiN2) at 1.29 Å, 2 C (out of C2N2) at 1.46 Å, 2 N (out of C2N2) at 2.32 Å, 2 N (out of NiN2) at 2.55 Å, 2 C at 3.02 Å and C2N2 at 4.22 Å beneath it as cut"}, "method": {"name": "r²SCAN on a slab", "program": "dft"}, "notes": ["The cut isn't flat, but goes round some atoms.", "The cut breaks 5.2 W–C (2.14 Å) bonds per nm², for the two new faces together.", "The slab is bare and stoichiometric. A learned potential (PET-OMat) chose its cut and starting positions, from which r²SCAN relaxed it, with its middle held.", "The values leave out spin–orbit coupling.", "The remaining notes are on the crystal's structure and ground state.", "The gap in r²SCAN is typically 20 to 30% too narrow, by our tests."], "caution": "Some of these results are doubtful; see the notes after them.", "values": {"surface_energy_J_per_m2": null, "ionisation_energy_eV": null, "electron_affinity_eV": null}, "structure": {"cell": {"a": 10.865, "c": 12.64}, "sites": [["Ni", "8h", 0.1852, 0.6852, 0], ["W", "4a", 0, 0, 0.25], ["C", "32m", 0.0658, 0.1492, 0.3452], ["N", "32m", 0.1061, 0.2252, 0.3992]], "relaxed_in": "r²SCAN", "starting_structure": "a measured one from the Crystallography Open Database", "slab": {"atoms": 190, "thickness_A": 24.4, "surface_cell": {"a": 9.95, "b": 15.37, "gamma": 90.0}}}, "ground_state": {"method": "r²SCAN", "program": "dft", "energy_above_hull_meV_per_atom": 420, "magnetic_order": "none"}, "notes_on_the_results": {"notes": ["More than 3.5 Å below the face, neighbouring atoms move 0.7 Å against each other as the slab relaxes, so it may no longer be a piece of this crystal. So its figures are unreliable, and none is given as a value."], "on_the_method": {"known_error": "None applies, since it gives no value."}}, "run_times": {"this_property": ["The learned potential PET-OMat, first guess at the structure, which DFT may not use (38 atoms): 11 s on 4 vCPUs (AMD EPYC).", "The learned potential PET-OMat, screening and relaxations of candidate slabs, 5 runs: from 1.8 min (at most 128 atoms, 1 face) to 11 min (at most 128 atoms, 9 faces) on 16 vCPUs (AMD EPYC), summing to 31 min.", "r²SCAN single point, 14 runs (cell with vacuum): from 21 s (76 atoms, 9 k-points) to 9.4 min (190 atoms, 24 k-points) on 16 vCPUs (AMD EPYC), summing to 43 min.", "r²SCAN single point, 2 runs (38 atoms): 29 s (30 k-points) and 36 s (36 k-points) on 4 vCPUs (AMD EPYC).", "r²SCAN single point, 3 runs (38 atoms): from 2.1 min (288 k-points) to 7.2 min (360 k-points) on 4 vCPUs, summing to 12 min.", "r²SCAN single point, 2 runs: 18 s (38 atoms, 42 k-points) and 5.3 min (114 atoms, 24 k-points, cell with vacuum) on 16 vCPUs (AMD EPYC).", "r²SCAN single point (38 atoms, 336 k-points): 6 s on one H100 GPU.", "r²SCAN relaxation in a fixed cell, 2 runs (cell with vacuum): 5 s (76 atoms, 4 k-points, 9 steps) and 12 s (114 atoms, 12 k-points, 7 steps) on one H100 GPU.", "r²SCAN relaxation in a fixed cell, 2 runs (cell with vacuum): 96 s (114 atoms, 2 k-points, 10 steps) and 2.3 min (76 atoms, 16 k-points, 8 steps) on 16 vCPUs.", "r²SCAN relaxation in a fixed cell, 7 runs (cell with vacuum): from 68 s (114 atoms, 4 k-points, 6 steps) to 14 min (190 atoms, 12 k-points, 10 steps) on 16 vCPUs (AMD EPYC), summing to 34 min.", "r²SCAN single point with band energies, 3 runs (cell with vacuum): from 3.7 min (114 atoms, 36 k-points, bands at 14 k-points) to 14 min (190 atoms, 24 k-points, bands at 14 k-points) on 16 vCPUs (AMD EPYC), summing to 23 min.", "r²SCAN single point with band energies, 2 runs (38 atoms, bands at 1 k-point): 19 s (16 k-points) and 23 s (3×3×3 k-mesh) on 4 vCPUs (AMD EPYC).", "HSE06 single point (38 atoms, 3×3×3 k-mesh): 25 s on 32 vCPUs (AMD EPYC).", "HSE06 single point, 3 runs (cell with vacuum): from 8.5 min (76 atoms, 9 k-points) to 18 min (114 atoms, 6 k-points) on 16 vCPUs (AMD EPYC), summing to 35 min.", "Together these used 48 vCPU-hours and 24 s of an H100.", "These runs were for 5 cuts of its faces together."]}}